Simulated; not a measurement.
{"formula": "NbNiPd2", "space_group": "Pmmn", "property": "Bader charges", "method": {"name": "r²SCAN, with Bader's analysis of the density", "program": "our DFT code", "known_error": "In our tests on over 100 crystals, our DFT code's and VASP's mean charges of an element differed by 0.01 e in the median, and by about 0.3 e at most, in perchlorates, where our DFT code's match a calculation with all the electrons."}, "notes": ["A Bader charge is not an oxidation state: in a salt it's usually smaller, and in an alloy it also counts how the atoms share the space.", "Our own script averages the atoms' charges, and gives any maximum of the density on a bond between two like atoms of a non-metal or metalloid to those atoms.", "Electrons between the atoms, as in an electride, count as an atom's unless the density has a maximum there."], "structure": {"origin_choice": 2, "cell": {"a": 4.436, "b": 5.36, "c": 4.807}, "sites": [["Nb", "2a", 0.25, 0.25, 0.1431], ["Ni", "2b", 0.25, 0.75, 0.1591], ["Pd", "4e", 0.25, 0, 0.6651]], "relaxed_in": "r²SCAN", "starting_structure": "a calculated one from the Alexandria database"}, "values": {"mean_charges_e": {"Nb": 1.44, "Ni": -0.25, "Pd": -0.59}, "mean_basin_volumes_Å3": {"Nb": 12.7, "Ni": 12.3, "Pd": 16.1}}, "ground_state": {"method": "r²SCAN", "program": "our DFT code", "energy_above_hull_meV_per_atom": 36, "magnetic_order": "none"}, "run_times": {"this_property": ["Our DFT code, r²SCAN single point with Bader charges (8 atoms, 784 k-points): 35 s on 4 vCPUs (AMD EPYC)."]}}